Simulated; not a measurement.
{"formula": "Cs8Ga11Cl", "space_group": "R-3c", "property": "effective masses", "method": {"name": "r²SCAN without spin–orbit coupling or phonons, as the bare bands' conductivity masses, averaged over each edge's carriers at 300 K", "program": "The DFT code and BoltzTraP2 26.3.1", "known_error": "We have no test on bands as narrow as its holes', whose masses depend strongly on the functional, and whose real carriers often hop as small polarons, while in our tests the electrons' masses of 12 semiconductors were 8% off HSE06's."}, "notes": ["A carrier's mass is the harmonic mean over directions.", "The distance to the next band is the least at one k-point, among the states within 0.1 eV of the edge.", "Spin–orbit coupling splits a degenerate valence top, and can make the holes' density-of-states mass lighter.", "Coordinates of k are in the reciprocal axes of the conventional cell.", "The remaining notes are on the crystal's structure and ground state.", "The gap in r²SCAN is typically 20 to 30% too narrow, by our tests."], "structure": {"cell": {"a": 10.023, "c": 50.718}, "sites": [["Cs", "12c", 0, 0, 0.0743], ["Cs", "36f", 0.0277, 0.4058, 0.3107], ["Ga", "12c", 0, 0, 0.2064], ["Ga", "18e", 0.1848, 0, 0.25], ["Ga", "36f", 0.0013, 0.2506, 0.7233], ["Cl", "6b", 0, 0, 0]], "relaxed_in": "r²SCAN", "starting_structure": "a calculated one from the Materials Project"}, "values": {"electron_mass_mₑ": 1.1, "electron_masses_by_direction_mₑ": {"in the ab plane": 1.7, "along c": 0.62}, "electron_density_of_states_mass_mₑ": 2.9, "effective_density_of_conduction_states_at_300_K_per_cm3": 1.2e+20, "conduction_bottom_at": "zone-boundary point k = (0, 0.5, 1)", "distance_to_the_next_conduction_band_eV": 0.12, "hole_mass_mₑ": 3.3, "hole_masses_by_direction_mₑ": {"in the ab plane": 3.9, "along c": 2.6}, "hole_density_of_states_mass_mₑ": 4.4, "effective_density_of_valence_states_at_300_K_per_cm3": 2.3e+20, "valence_top_at": "zone-boundary point k = (0, 0, 1.5)", "distance_to_the_next_valence_band_eV": 0.0}, "ground_state": {"method": "r²SCAN", "program": "dft", "energy_above_hull_meV_per_atom": 0, "magnetic_order": "none"}, "notes_on_the_results": {"notes": ["Two bands meet at the valence top, to within 5 meV."]}, "run_times": {"this_property": ["r²SCAN single point with band energies, 7 runs (40 atoms, 16 k-points): from 12 s (bands at 1 k-point) to 6.7 min (bands at 320 k-points) on 16 vCPUs (AMD EPYC), summing to 20 min.", "BoltzTraP2, band interpolation and Boltzmann transport (40 atoms, 18 bands, 481 irreducible k-points): 4 s on 4 vCPUs (Intel Xeon).", "Together these used 5.3 vCPU-hours."]}}